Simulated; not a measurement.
{"formula": "Y6Bi5Te", "space_group": "C2/m", "property": "Bader charges", "method": {"name": "r²SCAN+rVV10, with Bader's analysis of the density", "program": "our DFT code", "known_error": "In our tests on over 100 crystals, our DFT code's and VASP's mean charges of an element differed by 0.01 e in the median, and by about 0.3 e at most, in perchlorates, where our DFT code's match a calculation with all the electrons."}, "notes": ["A Bader charge is not an oxidation state: in a salt it's usually smaller, and in an alloy it also counts how the atoms share the space.", "Our own script averages the atoms' charges, and gives any maximum of the density on a bond between two like atoms of a non-metal or metalloid to those atoms.", "Electrons between the atoms, as in an electride, count as an atom's unless the density has a maximum there.", "The values leave out spin–orbit coupling."], "structure": {"cell": {"a": 7.675, "b": 13.306, "c": 7.675, "beta": 109.44}, "sites": [["Y", "4i", 0.2476, 0, 0.7518], ["Y", "8j", 0.2478, 0.1682, 0.2481], ["Bi", "2a", 0, 0, 0], ["Bi", "4g", 0, 0.3345, 0], ["Bi", "4h", 0, 0.1669, 0.5], ["Te", "2d", 0, 0.5, 0.5]], "relaxed_in": "r²SCAN+rVV10", "starting_structure": "a calculated one from the Alexandria database"}, "values": {"mean_charges_e": {"Y": 1.7, "Bi": -1.75, "Te": -1.48}, "mean_basin_volumes_Å3": {"Y": 17.4, "Bi": 44.5, "Te": 42.5}}, "ground_state": {"method": "r²SCAN+rVV10", "program": "our DFT code", "energy_above_hull_meV_per_atom": 0, "magnetic_order": "none"}, "run_times": {"this_property": ["Our DFT code, r²SCAN+rVV10 single point with Bader charges (12 atoms, 294 k-points): 29 s on 16 vCPUs (AMD EPYC)."]}}